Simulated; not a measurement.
{"formula": "Ca3Pm2UN6", "space_group": "C2/m", "property": "electric field gradients and quadrupole couplings", "method": {"name": "r²SCAN", "program": "our DFT code", "known_error": "In our tests on 74 crystals, 83 quadrupole couplings of various elements lay typically 10% from the measured ones, and within 25% four times in five, though small ones can be far off."}, "notes": ["The gradients are for atoms at rest. Vzz is the tensor's principal value of largest size. A coupling is the size of eQVzz/h, for the isotope's tabulated quadrupole moment Q (Stone, IAEA, INDC(NDS)-0833, 2021). A site's number counts its element's sites in the structure's order. The gradients are calculated with harder PAW data than usual, which can change the gradients at elements other than U by about a tenth.", "Spin–orbit coupling is left out, which can move the gradients at and beside U. In our tests it moved some heavy elements' by next to nothing, and Bi's in Bi₂Se₃ by over half.", "Any hyperfine field from the 4f moments of Pm is left out.", "The remaining notes are on the crystal's structure and ground state.", "Pm is calculated as trivalent, with its 4f electrons held in the core, so their moment and levels are left out. Its PAW file is pslibrary's, regenerated with an added f projector that was set by agreement with VASP.", "In our tests against measurement, r²SCAN bound U₂N₃ too strongly, by 0.12 to 0.15 eV per atom, though it had UN's formation energy right.", "The gap in r²SCAN is typically 20 to 30% too narrow, by our tests.", "With spin–orbit coupling a gap in r²SCAN is usually too narrow, so it needn't be nearer the real one than the gap without.", "The ground state's values with spin–orbit coupling are our DFT code's without it, plus the changes that VASP finds in r²SCAN, since our DFT code can't add it with our PAW files that hold 4f electrons in the core."], "caution": "Some of these results are doubtful; see the notes after them.", "values": {"sites": {"Ca1": {"Vzz_1e21_V_per_m2": 4.34, "asymmetry": 0.79, "isotope": "43Ca", "quadrupole_coupling_size_MHz": 4.28, "highest_NQR_line_MHz": 0.856}, "Ca2": {"Vzz_1e21_V_per_m2": -2.59, "asymmetry": 0.15, "isotope": "43Ca", "quadrupole_coupling_size_MHz": 2.55, "highest_NQR_line_MHz": 0.546}, "Pm": {"Vzz_1e21_V_per_m2": null}, "U": {"Vzz_1e21_V_per_m2": 6.03, "asymmetry": 0.49, "Vzz_axis": "at 55° to its shortest bond (to N)"}, "N1": {"Vzz_1e21_V_per_m2": -0.64, "asymmetry": 0.57, "isotope": "14N", "quadrupole_coupling_size_MHz": 0.317, "highest_NQR_line_MHz": 0.283}, "N2": {"Vzz_1e21_V_per_m2": -0.69, "asymmetry": 0.97, "isotope": "14N", "quadrupole_coupling_size_MHz": 0.343, "highest_NQR_line_MHz": 0.34}}}, "structure": {"cell": {"a": 6.137, "b": 10.635, "c": 6.073, "beta": 109.79}, "sites": [["Ca", "2a", 0, 0, 0], ["Ca", "4g", 0, 0.3367, 0], ["Pm", "4h", 0, 0.1671, 0.5], ["U", "2d", 0, 0.5, 0.5], ["N", "4i", 0.2734, 0, 0.7172], ["N", "8j", 0.2253, 0.3493, 0.7244]], "relaxed_in": "r²SCAN", "starting_structure": "a calculated one from the Alexandria database"}, "ground_state": {"method": "r²SCAN", "program": "our DFT code", "energy_above_hull_meV_per_atom": 1, "magnetic_order_without_4f_moments": "none"}, "notes_on_the_results": {"notes": ["In 10²¹ V/m², Vzz comes out as +11.4 (asymmetry 0.10) at Pm. That isn't given as a value, since the 4f electrons are frozen as a round shell, which leaves out their own gradient.", "Where the asymmetry is near 1, Vzz's sign and axis say little.", "The remaining notes are on the crystal's structure and ground state.", "The ground state's band edges weren't searched for again with spin–orbit coupling, so its gap with that may be too wide."]}, "run_times": {"this_property": ["Our DFT code, r²SCAN single point with electric field gradients (12 atoms, 6×6×6 k-mesh, 800 eV cutoff): 43 s on 4 vCPUs (Intel Xeon)."]}}